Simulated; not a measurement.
{"formula": "SiC", "space_group": "P3m1", "property": "point defect", "of": {"defect": "Al on Si's site", "site": ["Si", "1b", "1/3", "2/3", 0.2001]}, "method": {"name": "HSE06 supercell at one k-point, with the atoms held where r²SCAN left them after a search in PBEsol, and corrected for its size", "program": "VASP 6.6.1, with our DFT code for the band gap and the permittivities, and pydefect 0.10.1 for the correction", "known_error": "Only two deep acceptors' levels were checked, which were 0.06 and 0.13 eV deeper than measured; it binds localised holes less deeply than our study in r²SCAN, by up to 2 eV in the widest gaps."}, "notes": ["Charges from +1 to −1 were calculated, in a supercell of 120 atoms whose images lie 10.7 Å apart. There, at one mean-value k-point, away from Γ, VASP relaxed ten defect structures with PBEsol, and then, with r²SCAN, the best at each charge that the defect held. A relaxation stops, often at its first step in the second functional, once it is predicted to gain under 4 meV more in the first or 8 meV in the second, and that gain is counted. One that runs out of steps may have up to 50 meV left. The size correction (after Kumagai and Oba) uses a static permittivity of 9.8 to 10.2 by axis. Of three sites it is on the one that is lowest at a charge of −1, by 0.06 and 0.11 eV in PBEsol. Its other charges were started only there, and on another site its levels may differ. Of the five sites that Si has, only three were calculated.", "Only the nearest neighbours are listed, so longer bonds may be left out.", "The remaining notes are on the crystal's structure and ground state.", "The gap in r²SCAN is typically 20 to 30% too narrow, by our tests."], "caution": "Some of these results are doubtful; see the notes after them.", "structure": {"cell": {"a": 3.078, "c": 12.593}, "sites": [["Si", "1a", 0, 0, 0], ["Si", "1a", 0, 0, 0.4005], ["Si", "1b", "1/3", "2/3", 0.2001], ["Si", "1b", "1/3", "2/3", 0.6005], ["Si", "1c", "2/3", "1/3", 0.8003], ["C", "1a", 0, 0, 0.15], ["C", "1a", 0, 0, 0.5509], ["C", "1b", "1/3", "2/3", 0.3505], ["C", "1b", "1/3", "2/3", 0.7505], ["C", "1c", "2/3", "1/3", 0.9503]], "relaxed_in": "r²SCAN", "starting_structure": "a calculated one from the Materials Project"}, "values": {"host_band_gap_eV": 2.63, "stable_charges": [0, -1], "further_charges_may_be_stable": true, "transition_levels": [{"charges": "0/-1", "above_valence_band_eV": null, "below_conduction_band_eV": null}]}, "ground_state": {"method": "r²SCAN", "program": "our DFT code", "energy_above_hull_meV_per_atom": 0, "magnetic_order": "none"}, "notes_on_the_results": {"notes": ["VASP then ran HSE06 on three of the defect's structures and on the perfect cell, with the atoms held. Those are the states that were stable in r²SCAN or might become so, and the hybrid hasn't tested any other charge. The valence-band top is the perfect cell's highest level, moved by r²SCAN's step from its k-point to the true top, and the gap of 2.6 eV is HSE06's by our DFT code.", "As the Fermi level rises through the gap, the defect's charge goes from 0 to −1. (0/−1) isn't settled: at a charge of 0, the study in r²SCAN, with self-interaction taken out, traps its hole, and the hybrid binds it less than that study does, and by under 0.6 eV if at all, on a structure from that study. It isn't known whether the defect can turn positive.", "Counting from the valence-band top, the study from r²SCAN's energies, in the same gap, has (0/−1) at 0.32 eV. That study's energy at a charge of 0 isn't plain r²SCAN's, whose self-interaction tends to spread a carrier. The trapped hole's energy is taken from its orbital, as calculated in the same structure without that carrier.", "At a charge of −1, it has 4 C at 1.98 Å, where Si had 4 C at 1.89 Å.", "With self-interaction taken out, the study in r²SCAN traps a hole 0.32 eV from the valence-band top, at a charge of 0. Methods can differ by half an eV or more on such a carrier, even on one structure.", "These further numbers aren't settled. A state at a charge of 0 isn't counted, since a carrier is bound less than in r²SCAN with its self-interaction taken out. If it is counted, then by HSE06's own states, at 0 and −1, (0/−1) lies 0.24 eV above the valence-band top. The energy of so spread a hole depends on the cell. At its one k-point, the perfect crystal's highest filled level lies 0.19 eV below the valence-band top, and the hole gains up to 0.11 eV by exchange with itself.", "No starting structure put a second hole into the first one's distortion, so a state with two may lie lower than any here, which would deepen its level or add one.", "HSE06 often makes so wide a gap too narrow, by a few tenths of an eV or, in the widest, by over 2 eV, so levels may lie further from one edge or both than is given, and one just inside the true gap may be missed.", "Another form of this crystal is 1 meV per atom lower, so this one may be unstable to a distortion that this supercell can't hold.", "The remaining notes are on the crystal's structure and ground state.", "Another structure of this formula is level with the crystal within the error of its estimate. The estimate rests on a stored DFT result in VASP's r²SCAN, shifted by a fit to the scale of our DFT code's r²SCAN. Only the shift depends on a structure that a learned potential relaxed."]}, "run_times": {"this_property": ["Our DFT code, r²SCAN single point (10 atoms, 144 k-points): 7 s on 4 vCPUs (AMD EPYC).", "Our DFT code, HSE06 single point with band energies (10 atoms, 144 k-points, bands at 1 k-point): 27 s on 16 vCPUs (AMD EPYC).", "Our DFT code, r²SCAN single point with band energies (10 atoms, 225 k-points, bands at 4 k-points): 5 s on 4 vCPUs (AMD EPYC).", "Our DFT code, r²SCAN DFPT Γ-point phonons, permittivity and Born charges with their ground state (10 atoms, 144 k-points, further k-points of its own for the field's response): 15 s on 16 vCPUs (AMD EPYC).", "pydefect, finite-size charge corrections, 14 runs: 2 to 3 s each on 4 vCPUs (AMD EPYC), summing to 33 s.", "Its runs, timed or not, include those on the perfect crystal, and the semilocal search for the defect's structures."]}}